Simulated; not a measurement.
{"formula": "Li2BeCl4", "space_group": "Pnma", "property": "phonon spectrum", "method": {"name": "harmonic phonons by finite displacements in r²SCAN", "program": "The DFT code for the forces and phonopy 4.13 for the interpolation, with our own scripts for the force constants and sums", "known_error": "In our tests of r²SCAN on insulators without moments, the highest optical frequency at Γ, without any longitudinal shift, was typically 1.3% from the measured one (91 crystals) and the entropy at 298 K 1.2% (62), with nine in ten within about 6 and 4%, but one soft polar mode was 30% too low."}, "notes": ["The force constants are from frozen waves at 8 distinct wavevectors, on a superlattice that is at least 11 Å across.", "The LO–TO splitting is from Born charges and ε∞ found by perturbation theory with r²SCAN.", "The optical frequencies at Γ are without the shift of the longitudinal modes.", "The sums over the modes are given whether or not the crystal survives to each temperature, and leave out anharmonicity and thermal expansion.", "An instability between the calculated wavevectors could be missed, as could a weak one to a uniform strain.", "The Debye temperature is that of a Debye spectrum with the same mean frequency, and can lie far from the usual one, which rests on the sound waves.", "The dispersion's lines are in the reciprocal axes of the conventional cell, and run from Γ up to the wave that doubles the primitive cell. A point with * is interpolated, which is least sure for the lowest branches, and can make a real mode imaginary. At ζ = 0 the longitudinal modes have their shift for that direction.", "Wavevectors q are in the reciprocal axes of the conventional cell.", "The remaining notes are on the crystal's structure and ground state.", "The gap of a halide in r²SCAN is typically 25 to 35% too narrow, by our tests."], "values": {"has_imaginary_modes": false, "highest_frequency_cm-1": 641, "optical_frequencies_at_gamma_cm-1": [52, 61, 77, 78, 90, 92, 94, 95, 97, 105, 108, 109, 116, 117, 124, 124, 125, 127, 129, 129, 129, 133, 135, 141, 150, 155, 155, 160, 161, 168, 172, 182, 184, 185, 189, 190, 192, 195, 200, 200, 202, 204, 207, 207, 211, 213, 216, 219, 222, 226, 228, 229, 234, 244, 245, 248, 250, 256, 261, 275, 291, 294, 295, 301, 302, 304, 331, 347, 357, 499, 501, 505, 508, 529, 534, 538, 573, 577, 583, 586, 604], "highest_longitudinal_frequency_at_gamma_cm-1": 641, "frequencies_at_zone_boundary_cm-1": {"q = (1/2, 0, 0)": [33, 33, 35, 35, 57, 57, 85, 85, 95, 95, 99, 99, 105, 105, 116, 116, 120, 120, 123, 123, 127, 127, 132, 132, 132, 132, 141, 141, 153, 153, 167, 167, 176, 176, 184, 184, 188, 188, 191, 191, 194, 194, 197, 197, 205, 205, 212, 212, 214, 214, 221, 221, 234, 234, 239, 239, 248, 248, 252, 252, 261, 261, 293, 293, 297, 297, 302, 302, 327, 327, 357, 357, 503, 503, 503, 503, 536, 536, 575, 575, 579, 579, 597, 597], "q = (0, 1/2, 0)": [59, 59, 62, 62, 67, 67, 77, 77, 89, 89, 94, 94, 108, 108, 113, 113, 116, 116, 123, 123, 133, 133, 135, 135, 142, 142, 157, 157, 165, 165, 169, 169, 170, 170, 182, 182, 184, 184, 190, 190, 200, 200, 201, 201, 208, 208, 214, 214, 216, 216, 216, 216, 230, 230, 236, 236, 247, 247, 247, 247, 254, 254, 259, 259, 301, 301, 302, 302, 344, 344, 349, 349, 501, 501, 505, 505, 554, 554, 561, 561, 581, 581, 587, 587], "q = (1/2, 1/2, 0)": [60, 60, 60, 60, 69, 69, 69, 69, 98, 98, 98, 98, 106, 106, 106, 106, 119, 119, 119, 119, 134, 134, 134, 134, 149, 149, 149, 149, 167, 167, 167, 167, 177, 177, 177, 177, 186, 186, 186, 186, 205, 205, 205, 205, 209, 209, 209, 209, 217, 217, 217, 217, 231, 231, 231, 231, 248, 248, 248, 248, 257, 257, 257, 257, 301, 301, 301, 301, 347, 347, 347, 347, 502, 502, 502, 502, 558, 558, 558, 558, 584, 584, 584, 584], "q = (0, 0, 1/2)": [72, 72, 73, 73, 78, 78, 86, 86, 88, 88, 95, 95, 99, 99, 107, 107, 115, 115, 120, 120, 126, 126, 137, 137, 150, 150, 151, 151, 157, 157, 175, 175, 179, 179, 181, 181, 186, 186, 192, 192, 192, 192, 195, 195, 208, 208, 211, 211, 212, 212, 216, 216, 225, 225, 228, 228, 238, 238, 238, 238, 253, 253, 273, 273, 290, 290, 308, 308, 310, 310, 359, 359, 513, 513, 514, 514, 531, 531, 540, 540, 610, 610, 636, 636], "q = (1/2, 0, 1/2)": [74, 74, 78, 78, 82, 82, 83, 83, 86, 86, 91, 91, 99, 99, 107, 107, 116, 116, 121, 121, 127, 127, 134, 134, 147, 147, 149, 149, 157, 157, 177, 177, 184, 184, 184, 184, 187, 187, 189, 189, 193, 193, 200, 200, 200, 200, 210, 210, 210, 210, 214, 214, 225, 225, 230, 230, 238, 238, 246, 246, 250, 250, 271, 271, 290, 290, 308, 308, 310, 310, 358, 358, 513, 513, 517, 517, 531, 531, 537, 537, 611, 611, 634, 634], "q = (0, 1/2, 1/2)": [79, 79, 86, 86, 87, 87, 90, 90, 93, 93, 96, 96, 101, 101, 103, 103, 108, 108, 113, 113, 127, 127, 138, 138, 154, 154, 159, 159, 168, 168, 170, 170, 174, 174, 178, 178, 185, 185, 186, 186, 195, 195, 204, 204, 205, 205, 209, 209, 212, 212, 219, 219, 220, 220, 236, 236, 239, 239, 241, 241, 248, 248, 256, 256, 304, 304, 306, 306, 319, 319, 324, 324, 510, 510, 527, 527, 534, 534, 537, 537, 614, 614, 616, 616], "q = (1/2, 1/2, 1/2)": [82, 82, 82, 82, 89, 89, 89, 89, 95, 95, 95, 95, 101, 101, 101, 101, 110, 110, 110, 110, 132, 132, 132, 132, 161, 161, 161, 161, 164, 164, 164, 164, 179, 179, 179, 179, 186, 186, 186, 186, 200, 200, 200, 200, 208, 208, 208, 208, 213, 213, 213, 213, 225, 225, 225, 225, 241, 241, 241, 241, 254, 254, 254, 254, 305, 305, 305, 305, 321, 321, 321, 321, 520, 520, 520, 520, 534, 534, 534, 534, 615, 615, 615, 615]}, "dispersion_cm-1": {"(ζ, 0, 0)": {"ζ = 0": [0, 0, 0, 52, 62, 77, 78, 90, 92, 94, 95, 97, 105, 108, 109, 116, 117, 124, 124, 125, 127, 129, 129, 129, 133, 137, 141, 150, 155, 155, 161, 165, 168, 172, 182, 184, 185, 190, 190, 192, 195, 200, 200, 202, 204, 207, 207, 211, 213, 219, 222, 226, 226, 229, 234, 244, 245, 248, 250, 255, 261, 264, 291, 294, 295, 300, 301, 304, 321, 331, 357, 357, 499, 501, 505, 508, 534, 538, 573, 577, 578, 583, 586, 604], "ζ = 1/4*": [17, 18, 30, 46, 51, 79, 80, 88, 89, 94, 96, 101, 105, 107, 112, 116, 118, 122, 124, 126, 127, 128, 129, 129, 133, 135, 140, 146, 154, 154, 165, 166, 171, 175, 179, 186, 187, 189, 190, 192, 195, 196, 196, 200, 204, 207, 211, 211, 213, 218, 220, 223, 229, 233, 236, 243, 246, 249, 250, 255, 261, 263, 292, 294, 296, 299, 302, 303, 323, 329, 357, 357, 500, 502, 504, 507, 535, 538, 574, 576, 579, 581, 590, 602], "ζ = 1/2": [33, 33, 35, 35, 57, 57, 85, 85, 95, 95, 99, 99, 105, 105, 116, 116, 120, 120, 123, 123, 127, 127, 132, 132, 132, 132, 141, 141, 153, 153, 167, 167, 176, 176, 184, 184, 188, 188, 191, 191, 194, 194, 197, 197, 205, 205, 212, 212, 214, 214, 221, 221, 234, 234, 239, 239, 248, 248, 252, 252, 261, 261, 293, 293, 297, 297, 302, 302, 327, 327, 357, 357, 503, 503, 503, 503, 536, 536, 575, 575, 579, 579, 597, 597]}, "(0, ζ, 0)": {"ζ = 0": [0, 0, 0, 52, 61, 77, 78, 90, 92, 94, 95, 97, 105, 108, 109, 116, 117, 124, 124, 125, 127, 129, 129, 130, 135, 141, 144, 150, 155, 155, 160, 161, 171, 172, 182, 184, 185, 189, 192, 195, 200, 200, 201, 204, 207, 207, 211, 213, 216, 219, 220, 222, 229, 229, 233, 234, 244, 245, 248, 250, 256, 261, 275, 294, 295, 301, 302, 304, 331, 340, 347, 357, 499, 505, 508, 529, 534, 538, 564, 573, 577, 583, 586, 604], "ζ = 1/4*": [30, 31, 49, 57, 66, 74, 80, 86, 90, 92, 94, 95, 102, 107, 115, 115, 119, 121, 123, 124, 130, 130, 131, 132, 135, 143, 149, 155, 158, 162, 162, 167, 171, 173, 177, 178, 186, 190, 194, 195, 198, 199, 200, 207, 208, 208, 212, 214, 215, 216, 218, 220, 229, 233, 233, 233, 238, 248, 250, 251, 254, 259, 268, 273, 300, 301, 301, 303, 338, 341, 346, 355, 499, 501, 505, 517, 544, 550, 560, 571, 578, 581, 583, 599], "ζ = 1/2": [59, 59, 62, 62, 67, 67, 77, 77, 89, 89, 94, 94, 108, 108, 113, 113, 116, 116, 123, 123, 133, 133, 135, 135, 142, 142, 157, 157, 165, 165, 169, 169, 170, 170, 182, 182, 184, 184, 190, 190, 200, 200, 201, 201, 208, 208, 214, 214, 216, 216, 216, 216, 230, 230, 236, 236, 247, 247, 247, 247, 254, 254, 259, 259, 301, 301, 302, 302, 344, 344, 349, 349, 501, 501, 505, 505, 554, 554, 561, 561, 581, 581, 587, 587]}, "(0, 0, ζ)": {"ζ = 0": [0, 0, 0, 52, 61, 77, 78, 90, 92, 94, 96, 97, 105, 108, 109, 116, 117, 124, 124, 125, 127, 129, 129, 129, 133, 135, 141, 150, 155, 155, 160, 161, 168, 172, 182, 184, 185, 189, 190, 194, 195, 200, 200, 202, 204, 207, 207, 213, 216, 219, 220, 222, 226, 229, 229, 243, 244, 245, 250, 256, 260, 275, 291, 291, 294, 295, 302, 304, 331, 334, 347, 371, 499, 501, 505, 508, 529, 534, 538, 573, 579, 583, 604, 641], "ζ = 1/4*": [38, 39, 62, 75, 79, 80, 81, 84, 96, 96, 99, 103, 103, 103, 106, 112, 113, 114, 114, 119, 119, 125, 127, 128, 143, 146, 146, 148, 153, 157, 166, 170, 172, 177, 183, 183, 188, 188, 191, 192, 198, 198, 199, 204, 204, 206, 207, 211, 214, 214, 220, 223, 223, 223, 233, 234, 236, 239, 242, 257, 258, 266, 277, 291, 292, 293, 304, 306, 314, 318, 355, 364, 503, 505, 512, 515, 525, 530, 540, 561, 596, 597, 620, 641], "ζ = 1/2": [72, 72, 73, 73, 78, 78, 86, 86, 88, 88, 95, 95, 99, 99, 107, 107, 115, 115, 120, 120, 126, 126, 137, 137, 150, 150, 151, 151, 157, 157, 175, 175, 179, 179, 181, 181, 186, 186, 192, 192, 192, 192, 195, 195, 208, 208, 211, 211, 212, 212, 216, 216, 225, 225, 228, 228, 238, 238, 238, 238, 253, 253, 273, 273, 290, 290, 308, 308, 310, 310, 359, 359, 513, 513, 514, 514, 531, 531, 540, 540, 610, 610, 636, 636]}}, "density_of_states": {"bin_width_cm-1": 40, "percent_of_modes": [1, 5, 17, 12, 16, 18, 8, 6, 4, 0, 0, 0, 4, 5, 2, 3]}, "mean_frequency_cm-1": 235, "mean_frequency_by_element_cm-1": {"Li": 230, "Be": 496, "Cl": 171}, "debye_temperature_of_the_mean_frequency_K": 450, "widest_gap_cm-1": 126, "branch_groups": [{"branches": 72, "range_cm-1": [0, 371], "kinetic_energy_percent": {"Cl": 65, "Li": 33}}, {"branches": 12, "range_cm-1": [497, 641], "kinetic_energy_percent": {"Be": 85, "Cl": 10}}], "zero_point_energy_meV_per_atom": 43.6, "vibrational_free_energy_meV_per_atom": {"50 K": 43, "100 K": 41, "200 K": 26, "298 K": 1, "600 K": -115, "1000 K": -326}, "vibrational_entropy_J_per_K_mol_atoms": {"50 K": 2.3, "100 K": 8.5, "200 K": 19.8, "298 K": 28.1, "600 K": 44.3, "1000 K": 56.7}, "isochoric_heat_capacity_J_per_K_mol_atoms": {"50 K": 5.2, "100 K": 12.7, "200 K": 19.4, "298 K": 21.9, "600 K": 24.1, "1000 K": 24.6}, "isochoric_specific_heat_at_298_K_J_per_g_K": 0.932, "mean_on_site_force_constant_N_per_m": {"Li": 24, "Be": 142, "Cl": 80}, "rms_displacement_along_one_axis_at_298_K_Å": {"Li": 0.18, "Be": 0.121, "Cl": 0.127}, "rms_displacement_along_one_axis_at_0_K_Å": {"Li": 0.109, "Be": 0.072, "Cl": 0.06}, "rms_displacement_by_axis_at_298_K_Å": {"Li": {"a": 0.178, "b": 0.183, "c": 0.18}, "Be": {"a": 0.126, "b": 0.128, "c": 0.108}, "Cl": {"a": 0.131, "b": 0.131, "c": 0.118}}}, "structure": {"cell": {"a": 12.469, "b": 7.301, "c": 5.792}, "sites": [["Li", "4a", 0, 0, 0], ["Li", "4c", 0.2317, 0.25, 0.4904], ["Be", "4c", 0.4114, 0.25, 0.8967], ["Cl", "4c", 0.0633, 0.25, 0.7389], ["Cl", "4c", 0.4096, 0.25, 0.2426], ["Cl", "8d", 0.1633, 0.5269, 0.2571]], "relaxed_in": "r²SCAN", "starting_structure": "a calculated one from the Materials Cloud three-dimensional crystals database, as copied in the data set Massive Atomic Diversity"}, "ground_state": {"method": "r²SCAN", "program": "dft", "energy_above_hull_meV_per_atom": 0, "magnetic_order": "none"}, "notes_on_the_results": {"notes": ["The zone's boundary is listed only where a wave doubles the cell. The softest mode there has 87% of its kinetic energy on Cl, and moves the atoms mostly along b."]}, "run_times": {"this_property": ["r²SCAN single point (28 atoms, 32 k-points): 27 s on 4 vCPUs (AMD EPYC).", "r²SCAN single point, 114 runs: from 9 s (28 atoms, 32 k-points) to 24 s (56 atoms, 16 k-points) on 16 vCPUs (AMD EPYC), summing to 31 min.", "r²SCAN DFPT permittivity and Born charges with their ground state (28 atoms, 16 k-points, further k-points of its own for the field's response): 17 s on 16 vCPUs (AMD EPYC).", "phonopy, phonon spectrum and thermal properties from given force constants (28 atoms): 4 s on 4 vCPUs (AMD EPYC).", "phonopy, phonon density of states from given force constants (28 atoms): 2 s on 4 vCPUs (AMD EPYC).", "phonopy, phonon dispersion from given force constants (28 atoms): 2 s on 4 vCPUs (AMD EPYC).", "Together these used 8.4 vCPU-hours."]}}